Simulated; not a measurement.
{"formula": "Ti6CoSe2", "space_group": "P-62m", "property": "optical response and colour of a metal", "method": {"name": "r²SCAN", "program": "dft", "known_error": "In our tests on 21 metals, its reflectance near 633 nm missed the measured one by 4 percentage points in the median, but by 19 to 28 in copper, TiN and AuAl₂, and in an earlier test by 38 in VN."}, "notes": ["The spectrum is that of independent particles, without local fields or spin–orbit coupling. The free electrons' damping isn't calculated, but taken as 0.1 eV. The transitions between bands are smeared by 0.1 eV, and their lifetimes, which would smooth peaks and dips, are left out.", "A reflectance is a flat surface's at normal incidence, and the colour is that of its mirror reflection in daylight. They and ε are means over polarisations. The film is free-standing and has that mean ε, and the sunlight is AM1.5G. The sphere is far smaller than the wavelength, and a value for a range is a mean over photon energy. The dip is the lowest clear local minimum from 390 to 750 nm, and its place is only rough.", "The lowest plasmon is taken as the first energy at which ε₁ rises through zero with an ε₂ under 2, or under 5 if that zero is sharp. The strongest peak of energy loss can lie far higher. Over 8 eV ε₁ often grazes zero, so the plasmon can be many eV wide, and another zero could have counted. Its energy hasn't been tested against measurement."], "values": {"unscreened_plasma_energy_of_free_electrons_eV": 2.91, "least_unscreened_plasma_energy_over_polarisations_eV": 1.55, "polarisation_of_plasmon_and_onset": "along c", "lowest_plasmon_eV": 10.94, "interband_onset_eV": null, "reflectance_percent": {"450 nm": 48, "550 nm": 56, "633 nm": 61, "650 nm": 62}, "permittivity_at_633_nm": {"ε1": -4.0, "ε2": 25}, "dip_in_reflectance": {"wavelength_nm": 470, "reflectance_percent": 48}, "interband_ε2": {"0.5 eV": 59, "0.75 eV": 54, "1 eV": 37, "1.25 eV": 44, "1.5 eV": 32, "2 eV": 23, "3 eV": 18, "5 eV": 7.5}, "plasmonic_quality_−ε1/ε2_at_633_nm": 0.16, "colour_CIELAB": {"L*": 79, "a*": 2, "b*": 7, "C*": 8}, "sunlight_absorbed_by_an_opaque_piece_percent": 41, "daylight_through_a_10_nm_film_percent": 22, "width_of_hyperbolic_range_eV": 0.0, "absorption_of_a_small_sphere_in_water_um2_per_um3": {"400 to 700 nm": 13, "700 to 1350 nm": 3.8}, "mean_interband_ε2_from_800_to_2500_nm": 45}, "structure": {"cell": {"a": 6.917, "c": 3.346}, "sites": [["Ti", "3f", 0.4124, 0, 0], ["Ti", "3g", 0.7536, 0, 0.5], ["Co", "1a", 0, 0, 0], ["Se", "2d", "1/3", "2/3", 0.5]], "relaxed_in": "r²SCAN", "starting_structure": "a calculated one from the Open Quantum Materials Database"}, "ground_state": {"method": "r²SCAN", "program": "dft", "energy_above_hull_meV_per_atom": 8, "magnetic_order": "none"}, "notes_on_the_results": {"notes": ["The free electrons' plasma energy is 2.91 eV (1.6 across c and 4.5 along c). The plasmon is given for light polarised along c, where the crystal conducts best. That polarisation's ε₁ first rises through zero at 0.82 eV, but with an ε₂ of 42 that is too damped to count as a plasmon. The lowest zero that is sharp, or has little loss, is the plasmon at 10.94 eV.", "Up to 8 eV, the mean ε₂ of the transitions between bands has a local peak of 20 at 3.2 eV. For light polarised along c, the ε₂ of the transitions between bands is already over 1 at 0.3 eV, the lowest energy that is looked at, so no onset is given. A clear window, in which it stays under 1 just above the plasmon, is looked for only where the plasmon lies under 5 eV.", "At 633 nm, depending on the polarisation, it reflects 58% across c and 67% along c, a contrast of 8 points by the unrounded values.", "The absorption of a small sphere of it in water has no strong, clear peak between 0.5 and 5 eV, but rises to 70 μm² per μm³ by 5 eV. The sphere's plasmon needs ε₁ near −3.5 and a small ε₂.", "From 1.14 eV to 1.91 eV, ε₁ is negative for one polarisation and positive for another, and that is the widest of several such stretches. But to count as hyperbolic it has to be larger in size than ε₂ in both, and no such range is 0.05 eV wide. Within that stretch it comes nearest at 1.31 eV, where ε is 9.4 + 43i across c and −8.7 + 43i along c."]}, "run_times": {"this_property": ["r²SCAN single point with independent-particle optics (9 atoms, 637 k-points, 140 bands, k·p interpolation between the k-points): 1.9 min on 4 vCPUs (AMD EPYC)."]}}